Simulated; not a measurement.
{"formula": "NiTa4S8", "space_group": "P-3m1", "property": "relaxed structure and formation energy", "method": {"name": "r²SCAN+rVV10", "program": "dft", "known_error": "On layered crystals in our tests, it missed measured formation enthalpies by 0.08 eV per atom and volumes by 1.9% on average. Its competing phases and elements may have used any of our builds. Put on one zero, their energies agreed within 0.13 meV per atom in nine of ten, but about one magnetic run in fifty ended in another state."}, "notes": ["A learned potential took the relaxation's first steps, and DFT finished it. No distortion of lower symmetry was looked for, except any that an order of spins or orbitals brings, so the crystal may be unstable against one.", "The values with spin–orbit coupling rest on a further run, with no atom moved and the spins started along c. All the others leave it out.", "The hull is built from a list of measured and predicted phases of these elements, in the same method. Most of those were relaxed by a learned potential and then loosely by DFT, which in a few left the potential's cell as it was.", "In our tests the cohesive energies of 22 transition metals missed by 0.4 eV per atom on average, and a compound carries its elements' errors in proportion.", "The states at the Fermi level are averaged over about 0.1 eV.", "A label such as Ta1 counts that element's sites, in the structure's order.", "The formation energy is relative to ferromagnetic fcc Ni, bcc Ta and orthorhombic S₈.", "The relaxed crystal is itself among the listed phases, one from the Materials Project.", "Without a U, r²SCAN+rVV10 can turn an insulating sulfide or selenide with moments into a metal, as r²SCAN did GaV₄S₈ in our tests, though most such metals had no gap in HSE06 either.", "r²SCAN+rVV10 can give a metal moments that are too large, or that the real one lacks, and can choose the wrong order."], "values": {"formation_energy_eV_per_atom": -1.127, "energy_above_hull_meV_per_atom": 65, "cohesive_energy_eV_per_atom": 5.96, "band_gap_eV": 0.0, "states_at_fermi_level_per_eV_per_atom": 0.17, "unenhanced_sommerfeld_coefficient_mJ_per_K2_per_mol_of_atoms": 0.4, "density_g_per_cm3": 7.42, "volume_Å3_per_atom": 17.89, "magnetic_order": "antiferromagnetic", "kind_of_order_is_decided_in_this_method": true, "net_moment_μB_per_formula_unit": 0.0, "formation_energy_with_spin_orbit_eV_per_atom": -1.122, "band_gap_with_spin_orbit_eV": 0.0, "states_at_fermi_level_with_spin_orbit_per_eV_per_atom": 0.19, "dimensions_of_bonding": 2, "is_polar": false, "nearest_neighbours_Å": {"Ni–S": 2.37, "Ta–S": 2.46}, "neighbours": {"Ni": "6 S at 2.37 Å and 2 Ta at 2.98 Å [NiS₆ octahedron]", "Ta1": "6 S (3 at 2.46 and 3 at 2.49 Å), 1 Ni at 2.98 Å and 6 Ta at 3.33 Å [TaS₆ trigonal prism]", "Ta2": "6 S at 2.47 Å and 6 Ta at 3.33 Å [TaS₆ trigonal prism]", "S1": "3 Ni at 2.37 Å and 3 Ta at 2.49 Å", "S2, S3 and S4": "3 Ta at 2.46 to 2.47 Å"}, "shortest_distances_of_other_pairs_Å": {"Ni–Ni": 3.33}, "lowest_mixture_of_other_formulas": [{"formula": "NiTa3S6", "space_group": "P6_322", "share_of_atoms": 0.769, "formation_energy_eV_per_atom": -1.174, "structure_is_by_analogy": true}, {"formula": "TaS2", "space_group": "P6_3/mmc", "share_of_atoms": 0.231, "formation_energy_eV_per_atom": -1.209, "structure_is_from": "the Materials Project"}], "energy_above_that_mixture_meV_per_atom": 55}, "structure": {"cell": {"a": 3.33, "c": 24.21}, "sites": [["Ni", "1a", 0, 0, 0], ["Ta", "2c", 0, 0, 0.123], ["Ta", "2c", 0, 0, 0.374], ["S", "2d", "1/3", "2/3", 0.0576], ["S", "2d", "1/3", "2/3", 0.1865], ["S", "2d", "1/3", "2/3", 0.5618], ["S", "2d", "1/3", "2/3", 0.6903]], "relaxed_in": "r²SCAN+rVV10", "before_relaxation": {"source": "a calculated one from the Alexandria database", "space_group": "P-3m1", "cell": {"a": 3.351, "c": 26.296}, "sites": [["Ni", "1a", 0, 0, 0], ["Ta", "2c", 0, 0, 0.112], ["Ta", "2c", 0, 0, 0.3734], ["S", "2d", "1/3", "2/3", 0.0526], ["S", "2d", "1/3", "2/3", 0.1714], ["S", "2d", "1/3", "2/3", 0.5674], ["S", "2d", "1/3", "2/3", 0.686]]}}, "notes_on_the_results": {"notes": ["Through its 6 S, Ni shares faces with 2 Ta, edges with 6 Ni, and corners with 12 Ta. Through its 6 S, Ta1 shares a face with 1 Ni, edges with 6 Ta, and corners with 6 Ni. Through its 6 S, Ta2 shares edges with 6 Ta.", "The strongest bonds, judged by their lengths, form layers, and the shortest contact between those is S–S at 3.55 Å.", "The crystal lies 65 meV per atom above another structure of this formula, one built by analogy with a form of NiNb₄S₈, in space group P6_3/mmc. That structure has a formation energy of −1.192 eV per atom and 17.4 Å³ per atom, and is listed with 26 atoms in its primitive cell. On its own mesh of k-points, that structure's gap is zero in r²SCAN+rVV10 (a full calculation may find another magnetic order, and a gap that differs by about 1 eV).", "In its magnetic order, a distortion shifts atoms by up to 0.06 Å, which is averaged out in the structure that is given. Before that averaging, Ni has 6 S at 2.33 to 2.41 Å.", "It has no gap, as the valence and conduction bands overlap, by at least 0.34 eV.", "With spin–orbit coupling it has no gap, as the valence and conduction bands overlap by at least 0.33 eV. Without it there is none, as they overlap by at least 0.34 eV. The two overlaps come from different k-points, so a change in them needn't all be the coupling's."]}, "run_times": {"relaxation_and_ground_state": ["The learned potential PET-OMat, first guess at the structure, which DFT may not use (13 atoms): 11 s on 4 vCPUs (AMD EPYC).", "r²SCAN+rVV10 single point, 2 runs (13 atoms): 8 s (49 k-points, spin-polarised) and 12 s (288 k-points, light settings) on 4 vCPUs (AMD EPYC).", "r²SCAN+rVV10 single point, 19 runs (spin-polarised, light settings): from 8 s (13 atoms, 225 k-points) to 1.8 min (52 atoms, 72 k-points) on 16 vCPUs, summing to 12 min.", "r²SCAN+rVV10 relaxation, 8 runs (spin-polarised): from 19 s (13 atoms, 225 k-points, 2 steps) to 1.9 min (52 atoms, 54 k-points, 7 steps) on 16 vCPUs (AMD EPYC), summing to 6.8 min.", "r²SCAN+rVV10 single point with band energies, 3 runs (52 atoms, 104 k-points, spin-polarised): from 2.2 min (bands at 76 k-points) to 2.8 min (bands at 24 k-points) on 16 vCPUs (AMD EPYC), summing to 7.8 min.", "r²SCAN+rVV10 single point with density of states (52 atoms, 24 k-points, 192-point k-mesh for the density of states, spin-polarised): 95 s on 16 vCPUs (AMD EPYC).", "r²SCAN+rVV10+SOC single point with density of states (52 atoms, 24 k-points, 192-point k-mesh for the density of states): 6.1 min on 16 vCPUs (AMD EPYC).", "r²SCAN+rVV10+SOC single point with band energies (52 atoms, 24 k-points, bands at 14 k-points): 3.0 min on 16 vCPUs (AMD EPYC).", "Together these used 9.9 vCPU-hours."]}}